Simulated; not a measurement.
{"formula": "Zn2NiTeO6", "space_group": "C2/c", "property": "infrared spectrum", "method": {"name": "r²SCAN+U (U = 2.4 eV on Ni), from the harmonic vibrations at Γ and the Born charges, with those charges from Berry phases, and with the electronic permittivity in HSE06", "program": "dft", "known_error": "In our tests of r²SCAN on 200 measured infrared and Raman lines of 41 crystals, half of the frequencies were within 1.6% and nine in ten within 7%, soft ones worst, but no intensity was compared with a measurement; none of those tests was on a magnet."}, "notes": ["In our tests HSE06's electronic permittivity was 5% below the measured one in MnO, and 7 to 25% below PBEsol+U's in four oxides.", "By symmetry, the optical modes are 14Ag + 16Bg, seen in Raman spectra alone; and 13Au + 14Bu, seen in infrared spectra alone.", "Only a few kinds of bond are examined in naming a mode's motion, so it may also stretch others.", "The lines are at their harmonic, transverse frequencies. Stability away from Γ wasn't calculated. Intensities are areas, averaged over directions and for a mole of the formula as it's written. A relative one has the largest as 100, and is null where symmetry forbids the line. Brackets give the direction of the field that is absorbed. Only the main shares of the kinetic energy are given.", "The values leave out spin–orbit coupling.", "The remaining notes are on the crystal's structure and ground state.", "In our tests on oxides of divalent Mn or Ni, the gap in r²SCAN with a U was mostly too narrow, by up to 1.8 eV.", "r²SCAN+U can choose the wrong magnetic order, or give one to a crystal that really has none."], "caution": "The crystal's structure or ground state is in some doubt; see the notes after the results.", "structure": {"cell": {"a": 10.149, "b": 8.578, "c": 5.352, "beta": 111.36}, "sites": [["Zn", "8f", 0.2048, 0.091, 0.3667], ["Ni", "4e", 0, 0.4126, 0.25], ["Te", "4e", 0, 0.7572, 0.25], ["O", "8f", 0.1066, 0.4073, 0.9898], ["O", "8f", 0.1155, 0.087, 0.9783], ["O", "8f", 0.1243, 0.2591, 0.5375]], "relaxed_in": "r²SCAN+U (U = 2.4 eV on Ni)", "starting_structure": "a calculated one from the Alexandria database"}, "values": {"infrared_active_lines": 27, "strongest_line_cm-1": 425, "its_intensity_km_per_mol": 983, "total_intensity_km_per_mol": 5901, "highest_polar_longitudinal_frequency_cm-1": 764, "lines": [{"frequency_cm-1": 87, "symmetry": "Bg", "relative_intensity": null, "raman_active": true, "kinetic_energy": "Zn 95%"}, {"frequency_cm-1": 109, "symmetry": "Bu (⊥ b)", "relative_intensity": 5, "raman_active": false, "kinetic_energy": "Zn 78%"}, {"frequency_cm-1": 111, "symmetry": "Ag", "relative_intensity": null, "raman_active": true, "kinetic_energy": "Zn 80%"}, {"frequency_cm-1": 116, "symmetry": "Ag", "relative_intensity": null, "raman_active": true, "kinetic_energy": "Zn 93%"}, {"frequency_cm-1": 120, "symmetry": "Bg", "relative_intensity": null, "raman_active": true, "kinetic_energy": "Te 47%, Zn 32%, O 15%"}, {"frequency_cm-1": 132, "symmetry": "Bg", "relative_intensity": null, "raman_active": true, "kinetic_energy": "Zn 42%, Te 37%"}, {"frequency_cm-1": 137, "symmetry": "Au (∥ b)", "relative_intensity": 3, "raman_active": false, "kinetic_energy": "Zn 94%"}, {"frequency_cm-1": 144, "symmetry": "Bu (⊥ b)", "relative_intensity": 19, "raman_active": false, "kinetic_energy": "Zn 51%, O 28%, Ni 18%"}, {"frequency_cm-1": 151, "symmetry": "Au (∥ b)", "relative_intensity": 13, "raman_active": false, "kinetic_energy": "Zn 56%, O 24%"}, {"frequency_cm-1": 170, "symmetry": "Ag", "relative_intensity": null, "raman_active": true, "kinetic_energy": "Zn 46%, Te 35%"}, {"frequency_cm-1": 174, "symmetry": "Bu (⊥ b)", "relative_intensity": 12, "raman_active": false, "kinetic_energy": "Ni 59%, Zn 18%"}, {"frequency_cm-1": 179, "symmetry": "Bg", "relative_intensity": null, "raman_active": true, "kinetic_energy": "Ni 70%, O 16%"}, {"frequency_cm-1": 209, "symmetry": "Au (∥ b)", "relative_intensity": 5, "raman_active": false, "kinetic_energy": "Zn 81%"}, {"frequency_cm-1": 213, "symmetry": "Bu (⊥ b)", "relative_intensity": 20, "raman_active": false, "kinetic_energy": "Zn 45%, O 35%"}, {"frequency_cm-1": 225, "symmetry": "Bg", "relative_intensity": null, "raman_active": true, "kinetic_energy": "Zn 45%, O 26%, Ni 18%"}, {"frequency_cm-1": 246, "symmetry": "Ag", "relative_intensity": null, "raman_active": true, "kinetic_energy": "Zn 52%, O 24%, Te 16%"}, {"frequency_cm-1": 248, "symmetry": "Bg", "relative_intensity": null, "raman_active": true, "kinetic_energy": "Zn 48%, Te 31%, O 20%"}, {"frequency_cm-1": 255, "symmetry": "Au (∥ b)", "relative_intensity": 3, "raman_active": false, "kinetic_energy": "O 67%, Ni 28%"}, {"frequency_cm-1": 255, "symmetry": "Bu (⊥ b)", "relative_intensity": 4, "raman_active": false, "kinetic_energy": "O 48%, Te 28%"}, {"frequency_cm-1": 256, "symmetry": "Ag", "relative_intensity": null, "raman_active": true, "kinetic_energy": "Ni 69%, O 17%"}, {"frequency_cm-1": 272, "symmetry": "Bg", "relative_intensity": null, "raman_active": true, "kinetic_energy": "O 58%, Ni 29%"}, {"frequency_cm-1": 290, "symmetry": "Bu (⊥ b)", "relative_intensity": 0, "raman_active": false, "kinetic_energy": "Te 50%, Ni 31%"}, {"frequency_cm-1": 299, "symmetry": "Au (∥ b)", "relative_intensity": 1, "raman_active": false, "kinetic_energy": "Te 36%, Ni 24%, Zn 23%"}, {"frequency_cm-1": 319, "symmetry": "Ag", "relative_intensity": null, "raman_active": true, "kinetic_energy": "O 76%, Zn 15%"}, {"frequency_cm-1": 325, "symmetry": "Bg", "relative_intensity": null, "raman_active": true, "kinetic_energy": "Ni 39%, O 33%, Te 17%"}, {"frequency_cm-1": 348, "symmetry": "Au (∥ b)", "relative_intensity": 6, "raman_active": false, "kinetic_energy": "O 91%"}, {"frequency_cm-1": 353, "symmetry": "Ag", "relative_intensity": null, "raman_active": true, "kinetic_energy": "O 98%"}, {"frequency_cm-1": 354, "symmetry": "Bu (⊥ b)", "relative_intensity": 12, "raman_active": false, "kinetic_energy": "O 94%"}, {"frequency_cm-1": 377, "symmetry": "Bg", "relative_intensity": null, "raman_active": true, "kinetic_energy": "O 86%"}, {"frequency_cm-1": 387, "symmetry": "Bu (⊥ b)", "relative_intensity": 37, "raman_active": false, "kinetic_energy": "O 83%", "motion": "stretches Zn–O"}, {"frequency_cm-1": 401, "symmetry": "Bg", "relative_intensity": null, "raman_active": true, "kinetic_energy": "O 71%"}, {"frequency_cm-1": 413, "symmetry": "Ag", "relative_intensity": null, "raman_active": true, "kinetic_energy": "O 89%"}, {"frequency_cm-1": 413, "symmetry": "Au (∥ b)", "relative_intensity": 57, "raman_active": false, "kinetic_energy": "O 85%"}, {"frequency_cm-1": 425, "symmetry": "Bu (⊥ b)", "relative_intensity": 100, "raman_active": false, "kinetic_energy": "O 85%"}, {"frequency_cm-1": 426, "symmetry": "Bg", "relative_intensity": null, "raman_active": true, "kinetic_energy": "O 97%"}, {"frequency_cm-1": 434, "symmetry": "Bu (⊥ b)", "relative_intensity": 32, "raman_active": false, "kinetic_energy": "O 74%, Ni 18%"}, {"frequency_cm-1": 447, "symmetry": "Au (∥ b)", "relative_intensity": 59, "raman_active": false, "kinetic_energy": "O 88%", "motion": "stretches Zn–O"}, {"frequency_cm-1": 459, "symmetry": "Ag", "relative_intensity": null, "raman_active": true, "kinetic_energy": "O 97%", "motion": "stretches Zn–O"}, {"frequency_cm-1": 490, "symmetry": "Bg", "relative_intensity": null, "raman_active": true, "kinetic_energy": "O 92%"}, {"frequency_cm-1": 497, "symmetry": "Au (∥ b)", "relative_intensity": 3, "raman_active": false, "kinetic_energy": "O 99%"}, {"frequency_cm-1": 498, "symmetry": "Bu (⊥ b)", "relative_intensity": 35, "raman_active": false, "kinetic_energy": "O 91%", "motion": "stretches Zn–O"}, {"frequency_cm-1": 506, "symmetry": "Bg", "relative_intensity": null, "raman_active": true, "kinetic_energy": "O 87%"}, {"frequency_cm-1": 511, "symmetry": "Au (∥ b)", "relative_intensity": 10, "raman_active": false, "kinetic_energy": "O 98%", "motion": "stretches Te–O and Zn–O"}, {"frequency_cm-1": 512, "symmetry": "Ag", "relative_intensity": null, "raman_active": true, "kinetic_energy": "O 98%"}, {"frequency_cm-1": 533, "symmetry": "Bu (⊥ b)", "relative_intensity": 48, "raman_active": false, "kinetic_energy": "O 93%", "motion": "stretches Te–O and Zn–O"}, {"frequency_cm-1": 537, "symmetry": "Ag", "relative_intensity": null, "raman_active": true, "kinetic_energy": "O 91%", "motion": "stretches Zn–O"}, {"frequency_cm-1": 557, "symmetry": "Bg", "relative_intensity": null, "raman_active": true, "kinetic_energy": "O 97%", "motion": "stretches Te–O"}, {"frequency_cm-1": 561, "symmetry": "Au (∥ b)", "relative_intensity": 6, "raman_active": false, "kinetic_energy": "O 97%", "motion": "stretches Zn–O"}, {"frequency_cm-1": 579, "symmetry": "Ag", "relative_intensity": null, "raman_active": true, "kinetic_energy": "O 93%", "motion": "stretches Te–O"}, {"frequency_cm-1": 592, "symmetry": "Bu (⊥ b)", "relative_intensity": 33, "raman_active": false, "kinetic_energy": "O 93%", "motion": "stretches Te–O"}, {"frequency_cm-1": 626, "symmetry": "Au (∥ b)", "relative_intensity": 16, "raman_active": false, "kinetic_energy": "O 96%", "motion": "stretches Te–O"}, {"frequency_cm-1": 631, "symmetry": "Ag", "relative_intensity": null, "raman_active": true, "kinetic_energy": "O 96%", "motion": "stretches Te–O"}, {"frequency_cm-1": 641, "symmetry": "Bg", "relative_intensity": null, "raman_active": true, "kinetic_energy": "O 96%", "motion": "stretches Te–O and Zn–O"}, {"frequency_cm-1": 667, "symmetry": "Bg", "relative_intensity": null, "raman_active": true, "kinetic_energy": "O 92%", "motion": "stretches Te–O"}, {"frequency_cm-1": 704, "symmetry": "Bu (⊥ b)", "relative_intensity": 35, "raman_active": false, "kinetic_energy": "O 96%", "motion": "stretches Te–O and Zn–O"}, {"frequency_cm-1": 717, "symmetry": "Ag", "relative_intensity": null, "raman_active": true, "kinetic_energy": "O 97%", "motion": "stretches Te–O and Zn–O"}, {"frequency_cm-1": 721, "symmetry": "Au (∥ b)", "relative_intensity": 26, "raman_active": false, "kinetic_energy": "O 96%", "motion": "stretches Te–O and Zn–O"}]}, "ground_state": {"method": "r²SCAN+U", "program": "dft", "energy_above_hull_meV_per_atom": 46, "magnetic_order": "ferromagnetic", "kind_of_order_is_decided_in_this_method": false}, "notes_on_the_results": {"notes": ["The Born charges, as means over directions and each element's atoms, are 2.46 for Zn, 1.78 for Ni, 5.13 for Te and −1.97 for O. A line's dipole needn't follow from the mean Born charges, since their principal values run from 1.21 to 2.28 for Ni and from −2.86 to −1.22 for O.", "The remaining notes are on the crystal's structure and ground state.", "The magnetic order is undecided, since the lowest states are too close to rank with confidence.", "The gap depends on the order: in r²SCAN+U and on the same k-points, another state, with opposed spins and no net moment, has a gap that is 0.07 eV wider."]}, "run_times": {"this_property": ["r²SCAN+U finite-difference Γ-point phonons with their ground state (20 atoms, 108 k-points, spin-polarised): 17 min on 16 vCPUs (Intel Xeon).", "r²SCAN+U single point with Berry-phase polarisation, 31 runs (20 atoms, 252 k-points, spin-polarised): 34 s to 1.9 min each on 16 vCPUs, summing to 46 min.", "HSE06 single point (20 atoms, 36 k-points, spin-polarised): 48 s on 16 vCPUs (Intel Xeon).", "HSE06 DFPT permittivity and Born charges with their ground state (20 atoms, 36 k-points, further k-points of its own for the field's response, spin-polarised): 20 min on 32 vCPUs (Intel Xeon).", "Together these used 28 vCPU-hours."]}}